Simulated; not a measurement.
{"formula": "InBr2F", "space_group": "Immm", "property": "effective masses", "method": {"name": "r²SCAN+rVV10 without spin–orbit coupling or phonons, as the bare bands' conductivity masses, averaged over each edge's carriers at 300 K", "program": "The DFT code and BoltzTraP2 26.3.1", "known_error": "In our tests against HSE06 with spin–orbit coupling, r²SCAN's mean masses were 8% off for the electrons of 12 semiconductors and 13% off for the holes of nine, which were mostly too light."}, "notes": ["The layers lie in the ab plane.", "A carrier's mass is the harmonic mean over directions.", "The distance to the next band is the least at one k-point, among the states within 0.1 eV of the edge.", "Spin–orbit coupling on its heavy atoms can change the masses markedly.", "Coordinates of k are in the reciprocal axes of the conventional cell.", "The remaining notes are on the crystal's structure and ground state.", "The gap of a halide in r²SCAN+rVV10 is typically 25 to 35% too narrow, by our tests."], "caution": "Some of these results are doubtful; see the notes after them.", "structure": {"cell": {"a": 3.812, "b": 4.205, "c": 12.656}, "sites": [["In", "2a", 0, 0, 0], ["Br", "4j", 0.5, 0, 0.1469], ["F", "2d", 0.5, 0, 0.5]], "relaxed_in": "r²SCAN+rVV10", "starting_structure": "a calculated one from the Alexandria database"}, "values": {"electron_mass_mₑ": 0.33, "electron_masses_by_direction_mₑ": {"along a": 0.23, "along c": 0.37, "along b": 0.5}, "electron_mass_within_layers_mₑ": 0.32, "electron_density_of_states_mass_mₑ": 0.34, "effective_density_of_conduction_states_at_300_K_per_cm3": 5e+18, "conduction_bottom_at": "Γ", "distance_to_the_next_conduction_band_eV": 3.83, "hole_mass_mₑ": 2.8, "hole_masses_by_direction_mₑ": {"along b": 1.5, "along c": 3.3, "along a": 14}, "hole_mass_within_layers_mₑ": 2.7, "hole_density_of_states_mass_mₑ": 6.1, "effective_density_of_valence_states_at_300_K_per_cm3": 3.8e+20, "valence_top_at": "near k = (0.24, 0, 1)", "distance_to_the_next_valence_band_eV": 0.06}, "ground_state": {"method": "r²SCAN+rVV10", "program": "dft", "energy_above_hull_meV_per_atom": 8, "magnetic_order": "none"}, "notes_on_the_results": {"notes": ["HSE06 puts the valence top at zone-boundary point k = (0, 0, 1), so the holes' masses may differ from these."]}, "run_times": {"this_property": ["r²SCAN+rVV10 single point with band energies, 5 runs (4 atoms, 120 k-points): from 7 s (bands at 93 k-points) to 11 s (bands at 320 k-points) on 4 vCPUs (AMD EPYC), summing to 43 s.", "BoltzTraP2, band interpolation and Boltzmann transport (4 atoms, 4 bands, 610 irreducible k-points): 9 s on 4 vCPUs (AMD EPYC).", "Together these used 3.5 vCPU-minutes."]}}